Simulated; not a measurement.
{"formula": "Li3AlF6", "space_group": "Pna2_1", "property": "Bader charges", "method": {"name": "r²SCAN, with Bader's analysis of the density", "program": "our DFT code", "known_error": "In our tests on over 100 crystals, our DFT code's and VASP's mean charges of an element differed by 0.01 e in the median, and by about 0.3 e at most, in perchlorates, where our DFT code's match a calculation with all the electrons."}, "notes": ["A Bader charge is not an oxidation state: in a salt it's usually smaller, and in an alloy it also counts how the atoms share the space.", "Our own script averages the atoms' charges, and gives any maximum of the density on a bond between two like atoms of a non-metal or metalloid to those atoms.", "The remaining notes are on the crystal's structure and ground state.", "The gap of a halide in r²SCAN is typically 25 to 35% too narrow, by our tests."], "structure": {"cell": {"a": 9.433, "b": 8.188, "c": 4.853}, "sites": [["Li", "4a", 0.1041, 0.0474, 0], ["Li", "4a", 0.1253, 0.6452, 0.4892], ["Li", "4a", 0.1464, 0.4517, 0.994], ["Al", "4a", 0.1285, 0.2597, 0.496], ["F", "4a", 0.0127, 0.4101, 0.6645], ["F", "4a", 0.0241, 0.257, 0.1847], ["F", "4a", 0.0279, 0.0971, 0.6445], ["F", "4a", 0.2255, 0.4334, 0.356], ["F", "4a", 0.237, 0.2659, 0.8009], ["F", "4a", 0.2458, 0.1173, 0.3221]], "relaxed_in": "r²SCAN", "starting_structure": "a calculated one from the Materials Project"}, "values": {"mean_charges_e": {"Li": 0.92, "Al": 2.64, "F": -0.9}, "mean_basin_volumes_Å3": {"Li": 2.9, "Al": 3.0, "F": 13.7}}, "ground_state": {"method": "r²SCAN", "program": "our DFT code", "energy_above_hull_meV_per_atom": 0, "magnetic_order": "none"}, "run_times": {"this_property": ["Our DFT code, r²SCAN single point with Bader charges (40 atoms, 108 k-points): 17 s on 16 vCPUs (AMD EPYC)."]}}